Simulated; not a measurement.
{"formula": "Mg2FeRh3", "space_group": "P4/mmm", "property": "electric field gradients and quadrupole couplings", "method": {"name": "r²SCAN", "program": "dft", "known_error": "In our tests on 74 crystals, none a known magnet or with a U, 83 quadrupole couplings lay typically 10% from the measured ones, but small ones can be far off, and in four salts with nearly degenerate d orbitals Fe's Mössbauer splittings were mostly 1.6 to 3 times too large."}, "notes": ["The gradients are for atoms at rest. Vzz is the tensor's principal value of largest size. A coupling is the size of eQVzz/h, for the isotope's tabulated quadrupole moment Q (Stone, IAEA, INDC(NDS)-0833, 2021). A site's number counts its element's sites in the structure's order.", "The gradients are those of the magnetic state, whose order, uneven filling of the orbitals or slight distortion can give a site a gradient or an asymmetry that the structure's symmetry forbids. Where it makes a site's atoms differ, the largest is given. An NQR line leaves out the hyperfine field of that order, which would split it.", "The remaining notes are on the crystal's structure and ground state.", "r²SCAN puts the magnetic metals Cr, Fe and Co too low in energy beside many of their compounds, so one that has been made can seem unstable, most of all where that element is among its competing phases.", "r²SCAN can give a metal moments that are too large, or that the real one lacks, and can choose the wrong order."], "caution": "Some of these results are doubtful; see the notes after them.", "structure": {"cell": {"a": 3.056, "c": 9.166}, "sites": [["Mg", "2g", 0, 0, 0.3322], ["Fe", "1a", 0, 0, 0], ["Rh", "1d", 0.5, 0.5, 0.5], ["Rh", "2h", 0.5, 0.5, 0.1548]], "relaxed_in": "r²SCAN", "starting_structure": "a calculated one from the Alexandria database"}, "values": {"sites": {"Mg": {"Vzz_1e21_V_per_m2": -0.03}, "Fe": {"Vzz_1e21_V_per_m2": -0.45, "asymmetry": 0.0}, "Rh1": {"Vzz_1e21_V_per_m2": null}, "Rh2": {"Vzz_1e21_V_per_m2": null}}}, "ground_state": {"method": "r²SCAN", "program": "dft", "energy_above_hull_meV_per_atom": 1, "magnetic_order": "antiferromagnetic"}, "notes_on_the_results": {"notes": ["In 10²¹ V/m², Vzz comes out as +2.63 (asymmetry 0.00) at Rh1 and +0.9 (asymmetry 0.00) at Rh2. That isn't given as a value, since it changes much with the k-points.", "At Mg, a coarser mesh of k-points changes the gradient by 57%.", "At Fe, a coarser mesh of k-points may change the gradient by up to a quarter, or by 0.04 × 10²¹ V/m² where it is small.", "At Mg the asymmetry comes out as 0.00, with Vzz along c, and 25Mg's coupling and highest NQR line as 0.162 and 0.049 MHz. Only Vzz is given as a value, and it shows only that the gradient is near zero, since in a metal so small a one may be mostly the k-mesh's noise."]}, "run_times": {"this_property": ["r²SCAN single point with electric field gradients, 2 runs (12 atoms, spin-polarised): 34 s (512 k-points) and 87 s (1,156 k-points) on 16 vCPUs (Intel Xeon)."]}}